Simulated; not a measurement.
{"fragment": "AlF2", "formula": "AlF2", "face": "Mo(110)", "about": "Part of a network of reactions for the thermal atomic layer deposition of Mo on itself. The slab was cut from the crystal at rev-vdW-DF2's lattice (a = 3.149 Å), and is 6.7 Å thick, with its lowest 50% of atoms held. In rev-vdW-DF2's tests of this slab with Cl, CO and an adatom, a finer k-mesh than the energies' moved an energy of adsorption by up to 0.03 eV (1.5%), a wider cell (where the site was the same) by 0.02 eV (0.8%), and more held layers by 0.02 eV (0.9%), where the percentages are of those energies' mean size. ", "method": "Plane-wave PAW DFT. rev-vdW-DF2 made the structures and vibrations, from starts that learned potentials proposed, and r²SCAN+rVV10, optB88-vdW and RPBE are single points on those structures. optB88-vdW is close kin to rev-vdW-DF2, so their agreement shows little, and RPBE has no dispersion, so it binds large fragments too weakly. A star marks what is adsorbed. Each fragment is alone in its cell on a clean face, where a film that grows is crowded and rough. Energies are electronic, with no zero-point energy unless they say so. The slab is Mo64, with its lowest 32 atoms held, in a cell of 1.12 nm² by 22.5 Å, with a dipole correction. Its k-mesh is 2×2 shifted for structures and 3×3 for energies, which are extrapolated from a Gaussian smearing of 0.2 eV. Each energy had a search for lower electronic states. rev-vdW-DF2's also tested for a magnet, and the other methods have spin only where it found one. Free molecules and solids were relaxed in rev-vdW-DF2 too, in cells and meshes of their own, and each method has one cutoff for them and the slab. Atoms count as bonded within 1.22 times the sum of their covalent radii plus 0.1 Å, and hollows of different stacking aren't told apart. Wavenumbers are with the slab held still, so by the reduced mass the stretch of a bond to one of its atoms is too low, by up to about half where that atom is much the lighter.", "search": "The learned potential PET-MAD relaxed 112 starts, which were made by docking it at random sites. It then tried 64 changes to the lowest. Another learned potential relaxed 144 more starts. DFT relaxed 5 of the proposed structures.", "known_errors": ["Against 9 binding energies of H, O and small molecules on Ru, Rh and Ir, derived from measurements, the mean absolute error was 0.33 eV (29% of the mean size) in rev-vdW-DF2, 0.49 (43%) in r²SCAN+rVV10, 0.33 (29%) in optB88-vdW and 0.29 (25%) in RPBE. In rev-vdW-DF2, all of them were too strong. RPBE's error is mostly that of NH₃ and two alkanes, which it binds too weakly or not at all. In rev-vdW-DF2, 7 differences between them of over 0.2 eV (0.61 on average) were 25% off, and 100% had the right sign. So rev-vdW-DF2 missed our pass mark (0.2 eV and 25%, with differences under 50% off and 85% right in sign). Trends between faces are barely tested. No measured case had a halogen, a precursor or a large ligand, or was on Mo or a compound.", "In all 26 whole reactions that were checked against tabulated enthalpies (of metal halides, carbonyls and RuO₄), all four methods put the way from the gaseous precursor to the film too far uphill, by a mean 1.6 to 1.9 eV a molecule (47% to 57% of the mean size). Their spread doesn't show this error, and how it's shared among the steps is unknown.", "A random 75 early fragments were searched again, about three times as hard and from another seed. In rev-vdW-DF2 that found a state over 0.1 eV lower (3% of a mean formation energy) in 6 of them, by at most 0.8 eV. The larger ones among them had had about 50 to 65 starts on PET-MAD, where later ones have 112."], "first_starts_that_became_something_else_on_PET-MAD": {"AlF* + F*": 2}, "formation_energy_eV": {"reaction": "Al(solid) + 2 HF(g) → AlF2* + H2(g)", "rev-vdW-DF2": -3.94, "r²SCAN+rVV10": -4.16, "optB88-vdW": -4.21, "RPBE": -3.4, "range": "0.81 eV, 21% of their mean size (0.27 eV without RPBE)", "signs": "agree"}, "in_rev-vdW-DF2": {"bonded": "Al to 4 Mo; F to 1 Mo", "bonds_to_the_slab_Å": {"Al1–Mo(s)": [2.62, 2.89, 3.17, 3.18], "F2–Mo(s)": [2.25]}, "own_bonds_Å": {"Al1–F2": 1.76, "Al1–F3": 1.66}, "bader_charge_e": -0.12, "bader_charges_e": {"Al1": 1.62, "F2": -0.87, "F3": -0.88}, "work_function_eV": {"clean": 4.84, "with_it": 5.45}, "d_band_centre_of_the_bonded_atoms_when_clean_eV": -0.21, "largest_move_of_a_slab_atom_Å": 0.07, "wavenumbers_cm-1": "20 78 86 125 133 207 312 572 811", "poses_and_their_eV_above_it_on_the_structures_mesh": [["Al to 4 Mo; F to 1 Mo", 0.0], ["Al to 4 Mo; F to 1 Mo", 0.12]], "structure_Å": "Al1 0.00 0.00 2.27; F2 -1.02 -1.44 2.32; F3 0.32 0.46 3.83; Mo(s) -1.09 -1.52 0.07; Mo(s) -1.96 1.10 0.01; Mo(s) 1.67 -1.47 0.01; Mo(s) 0.75 1.08 0.01"}, "run_times": ["a search for a fragment's poses with the learned potential PET-MAD (67 atoms): 303 s on 16 vCPUs (Intel Xeon).", "relaxations with a learned potential, and not DFT (67 atoms): 27 s on one shared H100.", "rev-vdW-DF2 relaxation of a slab, 6 runs (64 to 67 atoms): 29 to 524 s each on 16 vCPUs (AMD EPYC, Intel Xeon).", "rev-vdW-DF2 single point on a slab, with a search for lower electronic states, 3 runs (64 to 67 atoms): 19 to 279 s each on 16 vCPUs (AMD EPYC).", "r²SCAN+rVV10 single point on a slab, with a search for lower electronic states, 2 runs (64 to 67 atoms): 119 to 123 s each on 16 vCPUs (AMD EPYC).", "optB88-vdW single point on a slab, with a search for lower electronic states, 2 runs (64 to 67 atoms): 37 to 64 s each on 16 vCPUs (AMD EPYC, Intel Xeon).", "RPBE single point on a slab, with a search for lower electronic states, 2 runs (64 to 67 atoms): 32 to 85 s each on 16 vCPUs (AMD EPYC, Intel Xeon).", "rev-vdW-DF2 force constants of an adsorbate by finite differences in the DFT code (67 atoms): 244 s on 16 vCPUs (AMD EPYC)."]}